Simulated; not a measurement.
{"formula": "Gd3BiO4Br4", "space_group": "Amm2", "property": "effective masses", "method": {"name": "r²SCAN+rVV10 without spin–orbit coupling or phonons, as the bare bands' conductivity masses, averaged over each edge's carriers at 300 K", "program": "The DFT code and BoltzTraP2 26.3.1"}, "notes": ["The layers lie in the ab plane.", "A carrier's mass is the harmonic mean over directions.", "The distance to the next band is the least at one k-point, among the states within 0.1 eV of the edge.", "Spin–orbit coupling on its heavy atoms can change the masses markedly.", "The moments are held in their order, which a real crystal may have lost at 300 K. Another order, even of nearly the same energy, can halve or double a heavy mass.", "Values are capped at 50 mₑ. A heavier mass is only rough, and the interpolation's noise can make it far too light.", "The remaining notes are on the crystal's structure and ground state.", "Without spin–orbit coupling, a wide gap in r²SCAN+rVV10 of an oxide of Bi is typically within about 10% of the measured edge of absorption.", "With spin–orbit coupling a gap in r²SCAN+rVV10 is usually too narrow, so it needn't be nearer the real one than the gap without.", "r²SCAN+rVV10 can choose the wrong magnetic order, or give one to a crystal that really has none."], "caution": "Some of these results are doubtful; see the notes after them.", "values": {"electron_mass_mₑ": 11, "electron_masses_by_direction_mₑ": {"along a": 3.7, "along b": "over 50", "along c": "over 50"}, "electron_mass_within_layers_mₑ": 7.0, "electron_density_of_states_mass_mₑ": 7.9, "effective_density_of_conduction_states_at_300_K_per_cm3": 5.6e+20, "distance_to_the_next_conduction_band_of_its_spin_eV": 0.01, "hole_mass_mₑ": 2.9, "hole_masses_by_direction_mₑ": {"along b": 1.6, "along a": 2.9, "along c": 14}, "hole_mass_within_layers_mₑ": 2.1, "hole_density_of_states_mass_mₑ": 5.7, "effective_density_of_valence_states_at_300_K_per_cm3": 3.4e+20, "distance_to_the_next_valence_band_of_its_spin_eV": 0.01}, "structure": {"cell": {"a": 3.884, "b": 7.8, "c": 16.206}, "sites": [["Gd", "2a", 0, 0, 0], ["Gd", "4e", 0.5, 0.248, 0.1463], ["Bi", "2a", 0, 0, 0.5003], ["O", "2b", 0.5, 0, 0.0752], ["O", "2b", 0.5, 0, 0.5728], ["O", "4d", 0, 0.2465, 0.5734], ["Br", "2a", 0, 0, 0.2436], ["Br", "2a", 0, 0, 0.7402], ["Br", "4e", 0.5, 0.2321, 0.9011]], "relaxed_in": "r²SCAN+rVV10", "starting_structure": "a calculated one, made by putting other elements into a structure from the Materials Project or the Crystallography Open Database and relaxing it with the learned potential PET-OMat"}, "ground_state": {"method": "r²SCAN+rVV10", "program": "dft", "energy_above_hull_meV_per_atom": 0, "magnetic_order": "antiferromagnetic", "kind_of_order_is_decided_in_this_method": false}, "notes_on_the_results": {"notes": ["Electrons: 3.69 mₑ along a, 80 along b and over 500 along c, with a harmonic mean of 10.5. Within the layers the mass runs from 3.69 mₑ along a to 80 along b, with a harmonic mean of 7.05, or 6.87 with the heavier counted as 50. Their density-of-states mass, with all bands and valleys, is 7.89 mₑ. At the edge's own wavevector, the next band of its spin lies 0.08 eV higher. Among the states within 0.1 eV of the edge, that vertical distance falls to about 0.01 eV.", "The magnetic cell is twice as large as the crystal's primitive cell. That folds the bands, so the next band can be the same one, brought from another wavevector.", "The remaining notes are on the crystal's structure and ground state.", "The crystal's relaxation moved far from the starting structure.", "The magnetic order is undecided, since the lowest states are too close to rank with confidence.", "The gap depends on the order: in r²SCAN+rVV10 and on the same k-points, another state, with a net moment of 7.0 μB per formula unit, has a gap that is 0.08 eV narrower."], "on_the_method": {"known_error": "We have no test on magnets or on bands as narrow as its electrons', whose masses depend strongly on the functional, and whose real carriers often hop as small polarons."}}, "run_times": {"this_property": ["r²SCAN+rVV10 single point with band energies, 10 runs (24 atoms, 120 k-points, spin-polarised): from 30 s (bands at 1 k-point) to 4.1 min (bands at 160 k-points) on 16 vCPUs, summing to 23 min.", "BoltzTraP2, band interpolation and Boltzmann transport (24 atoms, 58 bands, 484 irreducible k-points): 32 s on 4 vCPUs (AMD EPYC).", "Together these used 6.1 vCPU-hours."]}}